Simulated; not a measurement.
{"formula": "TaRuAs", "space_group": "Pnma", "property": "band gap", "method": {"name": "HSE06, without phonons or spin–orbit coupling, but for the values that name the coupling", "program": "dft", "known_error": "In our tests HSE06 closed several narrow gaps, of up to 0.3 eV, and an optical one of 0.75 eV. A zero can also be false where the real crystal has a lower symmetry."}, "values": {"band_gap_eV": 0.0, "band_gap_with_spin_orbit_eV": 0.0}, "structure": {"cell": {"a": 6.411, "b": 3.867, "c": 7.341}, "sites": [["Ta", "4c", 0.0247, 0.25, 0.1765], ["Ru", "4c", 0.1443, 0.25, 0.5631], ["As", "4c", 0.2629, 0.25, 0.8768]], "relaxed_in": "r²SCAN", "starting_structure": "a calculated one, made by putting other elements into a structure from the Materials Project or the Crystallography Open Database and relaxing it with the learned potential PET-OMat"}, "ground_state": {"method": "r²SCAN", "program": "dft", "energy_above_hull_meV_per_atom": 84, "band_gap_eV": 0.0, "band_gap_with_spin_orbit_eV": 0.0, "magnetic_order": "none"}, "notes_on_the_results": {"notes": ["The valence and conduction bands overlap, by at least 0.53 eV.", "When HSE06 is made self-consistent with spin–orbit coupling, any gap is still under 0.05 eV.", "The remaining notes are on the crystal's structure and ground state.", "The crystal lies 84 meV per atom above another structure of this formula, one built by analogy with a form of TaRuSb, in space group F-43m."]}, "run_times": {"this_property": ["HSE06 single point with band energies (12 atoms, 108 k-points, bands at 10 k-points): 28 s on 16 vCPUs (AMD EPYC).", "HSE06+SOC single point with band energies (12 atoms, 108 k-points, bands at 3 k-points): 3.8 min on 32 vCPUs (AMD EPYC).", "Together these used 2.2 vCPU-hours."]}}